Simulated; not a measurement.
{"formula": "FeNi14Ru", "space_group": "Amm2", "property": "band gap", "method": {"name": "HSE06, without phonons or spin–orbit coupling", "program": "dft", "known_error": "In our tests HSE06 closed several narrow gaps, of up to 0.3 eV, and an optical one of 0.75 eV. A zero can also be false where the real crystal has a lower symmetry."}, "notes": ["The remaining notes are on the crystal's structure and ground state.", "r²SCAN puts the magnetic metals Cr, Fe and Co too low in energy beside many of their compounds, so one that has been made can seem unstable, most of all where that element is among its competing phases.", "r²SCAN can give a metal moments that are too large, or that the real one lacks, and can choose the wrong order."], "caution": "The crystal's structure or ground state is in some doubt; see the notes after the results.", "structure": {"cell": {"a": 8.127, "b": 4.974, "c": 8.624}, "sites": [["Fe", "2a", 0, 0, 0], ["Ni", "2b", 0.5, 0, 0.1682], ["Ni", "2b", 0.5, 0, 0.6678], ["Ni", "4c", 0.2501, 0, 0.8364], ["Ni", "4c", 0.2528, 0, 0.3346], ["Ni", "4d", 0, 0.2483, 0.2492], ["Ni", "4e", 0.5, 0.2502, 0.9166], ["Ni", "8f", 0.2534, 0.2477, 0.0857], ["Ru", "2a", 0, 0, 0.4995]], "relaxed_in": "r²SCAN", "starting_structure": "a calculated one from the Alexandria database"}, "values": {"band_gap_eV": 0.0}, "ground_state": {"method": "r²SCAN", "program": "dft", "energy_above_hull_meV_per_atom": 64, "band_gap_eV": 0.0, "magnetic_order": "ferromagnetic"}, "notes_on_the_results": {"notes": ["Neither spin has a gap at the Fermi level in HSE06.", "HSE06's result is from a start with a U on the d or f orbitals (but none in the result), which ends 8 meV per atom below the usual start, with no atom moved.", "The remaining notes are on the crystal's structure and ground state.", "The ground state leaves out spin–orbit coupling, which is strong on Ru, and can change or remove the moments, and with them the order and any gap."]}, "run_times": {"this_property": ["HSE06 single point with band energies, 2 runs (16 atoms, 108 k-points, bands at 11 k-points, spin-polarised): 5.9 to 9.3 min each on 16 vCPUs (Intel Xeon).", "HSE06 single point (16 atoms, 108 k-points, spin-polarised): 8.4 min on 16 vCPUs (Intel Xeon).", "Together these used 6.3 vCPU-hours."]}}